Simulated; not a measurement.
{"material": "amorphous SiO₂/largely crystalline HfO₂ with an oxide layer of 50% Ce and 50% Nb", "family": "dipole layers between amorphous silica and largely crystalline hafnia", "design": {"dopant": "Nb", "codopant": "Ce", "share": 50}, "added_cations_1e14_per_cm2": {"Ce": 3.63, "Nb": 3.63}, "method": "Learned potentials made this structure. NEP89 quenched the two films, and PET-MAD relaxed them, and then, with every mass set to 25 u, melted the middle of the stack at 5000 K, held it at 3200 K for 4.5 ps, cooled it to 1400 K in 9 ps and then to 100 K, and relaxed it. r²SCAN at 500 eV (PAW, Γ point, dipole correction) then relaxed it for up to 12 steps, towards 0.12 eV/Å. Atoms tagged 0 stayed where the potentials put them, and those tagged 2 moved as one body. The undoped stacks' and crystalline oxides' values were calculated beforehand in the DFT code, with the same PAW files. A threshold shift is the vacuum step of a blank, which is the same stack with a layer of HfO₂, less this stack's.", "check_against_measurements": "This method missed its check: for six elements, differences between mean shifts were 0.32 V off, where 0.25 was allowed and predicting no change gives 0.44. That supports a large change's direction, and not its size. The other quantities are unchecked. No measured shift was compared for Ce. No measured shift was compared for Nb.", "limits": "There is no silicon channel, gate metal or fixed charge, and the layer was put at the interface by hand. The potentials have no explicit long-range electrostatics. PET-MAD's energies favour large dipoles more than r²SCAN's do, so it probably exaggerates differences between layers. The slab's free faces can set its gap. The melt's height is fixed by an assumed volume for each oxide, which the added thickness mostly repeats.", "note": "This is one small glass. Its step scatters from glass to glass by 0.6 to 1.2 V, depending on the layer, so only the mean of many is a prediction. A state's shares are as the DFT code divides it among the atoms, and another division would give other shares.", "zero_of_the_shifts": "The blank only adds HfO₂ to HfO₂, which should shift nothing, yet its vacuum step lies 0.26 ± 0.05 V from that of the stack with no layer, for an unknown cause. So the zero of these shifts is unsure by about that much, and those from the blank were mostly more negative than the measured ones.", "threshold_shift_of_all_cells_V": {"mean": -0.477, "standard_error": 0.052, "cells": 123, "mean_from_the_stack_with_no_layer": -0.204}, "r2SCAN": {"vacuum_step_hafnia_less_silica_eV": -1.262, "slab_gap_eV": 1.628, "highest_filled_state_shares": {"Si": 0.0, "O": 0.95, "Hf": 0.04, "Nb": 0.0, "Ce": 0.0}, "lowest_empty_state_shares": {"Si": 0.0, "O": 0.04, "Hf": 0.0, "Nb": 0.0, "Ce": 0.95}, "threshold_shift_V": -0.339, "largest_force_left_eV_per_angstrom": 0.091, "dopants": {"Ce": {"effective_coordination_number": 5.2, "oxygen_bond_angstrom": 2.243, "share_of_its_oxygens_on_Si": 0.26, "share_of_its_oxygens_on_Hf": 0.42}, "Nb": {"effective_coordination_number": 4.97, "oxygen_bond_angstrom": 1.939, "share_of_its_oxygens_on_Si": 0.25, "share_of_its_oxygens_on_Hf": 0.55}}, "Si_O_Si_bridges": 43, "oxygens_on_one_Si": 10, "O_O_bonds": 0}, "structure_from_the_learned_potentials": {"cell_angstrom": [10.5, 10.5, 30.0], "elements": "Si Si Si Si O Si O O O O O O O O Si O Si O O O O Si Si O Si O Si Si O Si O Si O O Si O O Si Si O Si O O O Si O Si O O O O O O O O Si O O O Si O O O O O O Si O O O Si O O O O Hf Hf Hf O O Hf O Hf O Hf O O Hf O O Hf Hf O O Hf Hf O O Hf Hf O O O O Hf O O Hf O Hf O O Hf O O O O O O O Hf O O O O Hf Hf O O O O O Hf Hf O O O O O O O O Hf Hf O O O Nb Ce Ce O O O Nb O O O Ce O Nb O Nb Ce O O O O O O O", "tags": "10110101010010101001100110010000001010010001110011011111001011010101111012222222211112211112212111111122111221212121221211121121221112221212222211111111111111111111111111", "positions_angstrom": [[5.094, 10.21, 11.903], [0.029, 0.477, 6.401], [3.973, 2.316, 12.006], [1.888, 2.367, 10.029], [0.359, 4.674, 5.762], [9.346, 2.647, 11.042], [9.82, 3.483, 7.784], [8.901, 1.306, 11.825], [0.684, 6.24, 7.972], [6.68, 10.213, 11.788], [0.181, 1.954, 5.75], [3.672, 9.9, 8.054], [0.035, 7.533, 10.172], [10.15, 7.222, 5.773], [4.298, 3.924, 9.667], [7.643, 7.976, 5.851], [10.35, 6.141, 9.367], [6.54, 6.491, 7.649], [8.519, 3.264, 5.481], [4.444, 10.222, 10.434], [1.238, 8.95, 12.176], [5.299, 6.483, 8.661], [2.772, 0.63, 7.452], [2.635, 6.015, 13.527], [8.252, 10.295, 11.606], [7.267, 3.893, 7.704], [9.726, 9.904, 8.922], [2.583, 4.41, 13.639], [4.418, 3.445, 8.153], [9.18, 8.419, 6.278], [9.658, 9.838, 5.602], [4.358, 3.107, 6.582], [4.987, 6.878, 5.57], [2.139, 1.494, 8.68], [0.108, 4.863, 12.088], [1.559, 10.446, 6.61], [2.567, 1.722, 11.378], [0.732, 6.16, 6.342], [6.57, 6.749, 6.061], [5.151, 7.972, 9.294], [3.713, 6.039, 6.233], [9.44, 8.628, 7.897], [3.912, 6.239, 7.837], [4.885, 2.881, 10.767], [3.953, 9.068, 9.42], [4.522, 8.887, 12.633], [8.556, 4.02, 8.658], [9.779, 0.637, 7.846], [4.69, 1.055, 12.707], [10.339, 6.212, 12.875], [2.232, 6.563, 5.84], [0.306, 2.365, 10.375], [5.17, 5.311, 9.796], [8.952, 9.551, 12.847], [8.292, 3.044, 9.9], [5.713, 5.762, 15.464], [7.074, 5.351, 5.41], [8.817, 5.601, 8.981], [9.353, 3.823, 12.135], [9.993, 3.36, 6.173], [0.386, 5.091, 10.485], [2.664, 3.817, 9.897], [3.708, 4.437, 5.885], [0.622, 9.921, 9.741], [3.584, 1.677, 6.493], [1.288, 3.955, 12.748], [7.146, 3.866, 6.079], [0.693, 10.285, 17.196], [2.631, 8.302, 9.969], [8.557, 9.949, 10.041], [1.169, 8.631, 10.599], [5.812, 2.971, 5.849], [0.724, 5.653, 20.889], [0.778, 6.631, 24.537], [7.781, 6.63, 24.53], [4.28, 0.012, 23.059], [6.03, 2.676, 24.16], [7.78, 0.014, 23.061], [6.03, 4.147, 22.767], [9.532, 6.675, 22.574], [9.529, 2.676, 24.166], [1.208, 4.558, 18.423], [4.278, 9.652, 19.109], [9.128, 5.636, 18.703], [0.922, 9.591, 19.129], [6.031, 6.674, 22.574], [9.531, 4.147, 22.775], [4.743, 3.868, 17.952], [0.85, 2.37, 16.773], [7.802, 5.333, 20.916], [3.225, 7.387, 17.191], [7.781, 5.261, 23.056], [7.776, 3.824, 24.587], [7.895, 0.144, 20.902], [0.78, 5.263, 23.062], [7.794, 4.021, 19.087], [5.231, 4.386, 16.08], [7.595, 7.799, 20.28], [2.431, 1.716, 20.521], [6.304, 1.336, 20.431], [9.98, 8.26, 19.5], [6.108, 5.208, 18.918], [2.527, 1.427, 22.577], [2.529, 9.4, 22.776], [9.592, 1.642, 20.455], [1.71, 6.377, 16.361], [8.207, 10.349, 17.06], [0.778, 0.014, 23.062], [6.032, 1.424, 22.576], [5.955, 6.52, 20.402], [2.526, 6.678, 22.578], [7.891, 2.691, 20.705], [4.28, 5.262, 23.058], [3.519, 5.575, 18.247], [4.282, 6.628, 24.532], [3.812, 2.286, 17.136], [9.529, 9.398, 22.77], [4.281, 3.821, 24.585], [3.933, 9.506, 17.188], [6.031, 9.396, 22.77], [8.034, 9.257, 18.927], [6.2, 10.301, 19.034], [4.908, 7.852, 19.409], [0.779, 1.381, 24.537], [3.397, 3.29, 19.742], [9.425, 6.602, 20.446], [2.53, 2.676, 24.162], [9.57, 7.271, 15.478], [7.778, 9.072, 24.587], [0.777, 9.074, 24.588], [0.844, 0.154, 20.915], [4.22, 5.536, 20.976], [2.464, 5.079, 19.962], [2.529, 7.926, 24.164], [4.281, 9.071, 24.586], [0.78, 3.824, 24.59], [0.295, 9.328, 14.715], [7.78, 1.381, 24.536], [2.357, 8.221, 18.887], [4.279, 1.379, 24.531], [2.53, 4.148, 22.773], [9.529, 1.427, 22.58], [6.03, 7.924, 24.16], [9.529, 7.925, 24.16], [6.094, 2.65, 18.906], [9.159, 2.514, 18.435], [8.014, 7.802, 17.461], [9.786, 1.187, 17.073], [0.422, 0.353, 13.341], [1.044, 7.359, 14.222], [3.059, 8.334, 15.145], [9.608, 0.2, 19.007], [7.741, 4.364, 17.082], [4.738, 8.039, 14.31], [4.985, 6.989, 16.288], [10.029, 4.815, 15.975], [3.806, 3.53, 13.043], [2.678, 0.82, 16.383], [6.213, 9.003, 14.8], [8.599, 5.992, 16.758], [5.241, 6.243, 13.954], [1.159, 4.38, 16.614], [8.432, 9.068, 15.324], [2.4, 3.97, 15.191], [7.273, 6.147, 15.38], [0.756, 2.749, 20.518], [4.347, 0.497, 20.843], [2.078, 0.97, 14.326], [2.552, 0.465, 18.956], [9.478, 1.008, 15.233]]}, "structure_after_r2SCAN": {"cell_angstrom": [10.5, 10.5, 30.0], "elements": "Si Si Si Si O Si O O O O O O O O Si O Si O O O O Si Si O Si O Si Si O Si O Si O O Si O O Si Si O Si O O O Si O Si O O O O O O O O Si O O O Si O O O O O O Si O O O Si O O O O Hf Hf Hf O O Hf O Hf O Hf O O Hf O O Hf Hf O O Hf Hf O O Hf Hf O O O O Hf O O Hf O Hf O O Hf O O O O O O O Hf O O O O Hf Hf O O O O O Hf Hf O O O O O O O O Hf Hf O O O Nb Ce Ce O O O Nb O O O Ce O Nb O Nb Ce O O O O O O O", "tags": "10110101010010101001100110010000001010010001110011011111001011010101111012222222211112211112212111111122111221212121221211121121221112221212222211111111111111111111111111", "positions_angstrom": [[5.161, 10.098, 11.87], [0.029, 0.477, 6.401], [4.128, 2.223, 11.922], [1.957, 2.345, 10.05], [0.359, 4.674, 5.762], [9.438, 2.67, 11.097], [9.82, 3.483, 7.784], [8.924, 1.326, 11.842], [0.684, 6.24, 7.972], [6.747, 10.121, 11.795], [0.181, 1.954, 5.75], [3.672, 9.9, 8.054], [0.05, 7.514, 10.18], [10.15, 7.222, 5.773], [4.36, 3.893, 9.667], [7.643, 7.976, 5.851], [10.354, 6.129, 9.364], [6.54, 6.491, 7.649], [8.519, 3.264, 5.481], [4.494, 10.207, 10.412], [1.333, 8.934, 12.156], [5.299, 6.483, 8.661], [2.772, 0.63, 7.452], [3.159, 6.093, 13.446], [8.31, 10.301, 11.618], [7.267, 3.893, 7.704], [9.726, 9.904, 8.922], [2.974, 4.478, 13.52], [4.418, 3.445, 8.153], [9.18, 8.419, 6.278], [9.658, 9.838, 5.602], [4.358, 3.107, 6.582], [4.987, 6.878, 5.57], [2.139, 1.494, 8.68], [0.322, 4.884, 12.077], [1.559, 10.446, 6.61], [2.664, 1.679, 11.378], [0.732, 6.16, 6.342], [6.57, 6.749, 6.061], [5.165, 7.971, 9.286], [3.713, 6.039, 6.233], [9.44, 8.628, 7.897], [3.912, 6.239, 7.837], [4.997, 2.753, 10.64], [3.968, 9.061, 9.406], [4.602, 8.714, 12.491], [8.556, 4.02, 8.658], [9.779, 0.637, 7.846], [4.783, 0.957, 12.678], [10.638, 6.268, 12.836], [2.232, 6.563, 5.84], [0.384, 2.326, 10.434], [5.196, 5.299, 9.796], [9.057, 9.537, 12.814], [8.378, 3.116, 9.973], [6.18, 5.53, 15.256], [7.074, 5.351, 5.41], [8.817, 5.601, 8.981], [9.606, 3.798, 12.237], [9.993, 3.36, 6.173], [0.432, 5.062, 10.448], [2.735, 3.795, 9.949], [3.708, 4.437, 5.885], [0.626, 9.904, 9.746], [3.584, 1.677, 6.493], [1.605, 4.108, 12.706], [7.146, 3.866, 6.079], [1.293, 10.112, 17.052], [2.648, 8.281, 9.938], [8.572, 9.976, 10.042], [1.194, 8.611, 10.582], [5.812, 2.971, 5.849], [1.329, 5.458, 20.774], [1.402, 6.414, 24.416], [8.406, 6.413, 24.409], [4.905, -0.205, 22.939], [6.655, 2.459, 24.039], [8.405, -0.204, 22.94], [6.655, 3.93, 22.647], [10.157, 6.458, 22.454], [10.154, 2.459, 24.046], [1.779, 4.432, 18.345], [4.874, 9.455, 18.986], [9.665, 5.415, 18.574], [1.497, 9.41, 18.98], [6.656, 6.457, 22.454], [10.156, 3.93, 22.655], [5.308, 3.686, 17.829], [1.499, 2.18, 16.743], [8.42, 5.111, 20.794], [3.652, 7.205, 17.047], [8.406, 5.044, 22.936], [8.401, 3.607, 24.467], [8.497, -0.078, 20.791], [1.405, 5.046, 22.942], [8.339, 3.792, 19.009], [5.798, 4.159, 15.95], [8.232, 7.593, 20.168], [3.034, 1.516, 20.391], [6.907, 1.108, 20.316], [10.576, 8.016, 19.277], [6.694, 5.026, 18.797], [3.152, 1.21, 22.457], [3.154, 9.183, 22.655], [10.192, 1.405, 20.349], [2.088, 6.268, 16.288], [8.873, 10.061, 16.82], [1.403, -0.203, 22.942], [6.657, 1.207, 22.456], [6.569, 6.322, 20.305], [3.151, 6.461, 22.458], [8.496, 2.465, 20.591], [4.905, 5.045, 22.938], [4.096, 5.41, 18.101], [4.907, 6.412, 24.412], [4.375, 2.09, 17.011], [10.154, 9.181, 22.65], [4.906, 3.604, 24.465], [4.51, 9.283, 17.071], [6.656, 9.179, 22.65], [8.63, 9.033, 18.788], [6.811, 10.107, 18.882], [5.495, 7.699, 19.445], [1.404, 1.164, 24.417], [3.958, 3.121, 19.62], [10.035, 6.399, 20.314], [3.155, 2.458, 24.042], [10.009, 6.991, 15.435], [8.403, 8.855, 24.467], [1.402, 8.856, 24.468], [1.445, -0.074, 20.787], [4.859, 5.306, 20.861], [3.087, 4.937, 19.852], [3.154, 7.709, 24.043], [4.906, 8.854, 24.466], [1.405, 3.607, 24.469], [0.284, 9.22, 14.679], [8.405, 1.164, 24.416], [2.937, 8.024, 18.8], [4.904, 1.162, 24.411], [3.155, 3.931, 22.653], [10.154, 1.21, 22.46], [6.655, 7.707, 24.039], [10.154, 7.708, 24.04], [6.646, 2.467, 18.832], [9.716, 2.298, 18.285], [8.408, 7.56, 17.364], [10.332, 1.025, 16.92], [0.554, 0.323, 13.329], [1.357, 7.362, 14.24], [3.39, 8.242, 15.054], [10.172, -0.018, 18.884], [8.223, 4.097, 16.956], [4.918, 7.631, 14.025], [5.271, 6.699, 15.976], [10.518, 4.547, 15.92], [4.089, 3.506, 12.883], [3.246, 0.595, 16.24], [6.407, 8.603, 14.486], [9.073, 5.701, 16.685], [5.752, 5.906, 13.721], [1.667, 4.165, 16.552], [8.59, 8.606, 15.207], [2.879, 3.995, 15.065], [7.708, 6.052, 15.326], [1.342, 2.508, 20.392], [4.956, 0.297, 20.712], [2.299, 0.719, 14.288], [3.144, 0.266, 18.828], [9.969, 1.306, 15.16]]}, "run_times": ["melt and quench of 2 cells with the learned potential PET-MAD, 64 runs (170 atoms): 2,594 to 6,460 s each on 4 vCPUs (AMD EPYC, Intel Xeon).", "r²SCAN relaxation, 128 runs (170 atoms): 470 to 13,228 s each on 16 vCPUs (AMD EPYC, Intel Xeon).", "HSE06 single point, 4 runs (170 atoms): 803 to 1,091 s each on 16 vCPUs (AMD EPYC)."]}